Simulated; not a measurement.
{"formula": "NpCoGe", "space_group": "P-1", "property": "plasma frequency and Fermi velocity", "method": {"name": "r²SCAN", "program": "The DFT code and BoltzTraP2 26.3.1", "known_error": "In our tests on 28 metals, its plasma frequencies missed the measured ones by 13% in the median and were mostly too high, most of all in the magnets Fe and FeSn, at 1.7 and 2.6 times the measured."}, "notes": ["BoltzTraP2 interpolated the bands from 937 irreducible k-points. The sums over the Fermi surface are at 300 K, without spin–orbit coupling. The plasma frequency is Drude's, unscreened. All electrons are taken to have one mean free path λ, which isn't calculated. Correlations that make electrons heavier are left out.", "In reality an actinide's 5f bands are much changed by spin–orbit coupling and by correlation, which are left out, so these figures are only a rough guide wherever those bands reach the Fermi level.", "These are the figures of the magnetic order that is given, and can change much with that order.", "The remaining notes are on the crystal's structure and ground state.", "The crystal's structure is within 0.1 Å of space group C2/m.", "r²SCAN puts the magnetic metals Cr, Fe and Co too low in energy beside many of their compounds, so one that has been made can seem unstable, most of all where that element is among its competing phases.", "A partly filled 5f shell has several states in r²SCAN, and a calculation can end in one that is up to 0.1 eV per atom above the lowest, with another gap and another ranking of the magnetic orders. In our tests, r²SCAN's volumes for metals with moments on uranium, plutonium or americium ran from 6% too small to 15% too large. An order of the 5f electrons can distort a crystal far more here than it really does: in our tests it strained a cubic one by 3.5%.", "The ground state's moments on neptunium are the spins alone, without the orbital moments that spin–orbit coupling brings. The real moments on neptunium, and their order, may be quite different, and in many such metals they vanish.", "DFT can miss strong correlation in the 5f bands of neptunium, so the real states at the Fermi level may be quite different.", "r²SCAN can give a metal moments that are too large, or that the real one lacks, and can choose the wrong order."], "values": {"plasma_frequency_eV": 2.62, "rms_fermi_velocity_1e5_m_per_s": 2.54, "resistivity_times_mean_free_path_1e-16_ohm_m2": 20.4, "lowest_plasma_frequency_eV": 1.93, "highest_plasma_frequency_eV": 2.94, "resistivity_times_mean_free_path_along_best_axis_1e-16_ohm_m2": 16.1, "resistivity_times_mean_free_path_along_worst_axis_1e-16_ohm_m2": 37.5, "spin_polarisation_of_current_percent": -31}, "structure": {"cell": {"a": 4.203, "b": 4.204, "c": 6.452, "alpha": 86.33, "beta": 86.67, "gamma": 89.74}, "sites": [["Np", "2i", 0.2233, 0.2207, 0.3092], ["Co", "2i", 0.2542, 0.7457, 0.9999], ["Ge", "2i", 0.2638, 0.2655, 0.8008]], "relaxed_in": "r²SCAN", "starting_structure": "a calculated one from the Alexandria database"}, "ground_state": {"method": "r²SCAN", "program": "dft", "energy_above_hull_meV_per_atom": 15, "magnetic_order": "ferrimagnetic"}, "notes_on_the_results": {"notes": ["The plasma frequency is 2.94 eV at 10° from [1−10], 2.86 at 10° from [110] and 1.93 normal to the ab plane, with a root mean square of 2.62.", "The resistivity times λ is 16.1 × 10⁻¹⁶ Ω m² at 6° from [1−10], 17.2 at 6° from [110] and 37.5 at 2° from the normal to the ab plane, with a harmonic mean of 20.4.", "The mean plasma frequency is 1.53 eV for the majority spin and 2.12 eV for the minority spin, which add in squares. In these sums the two spins have 0.49 and 0.28 states per eV and atom, with root-mean-square velocities of 1.86 and 3.44 × 10⁵ m/s. With one relaxation time, the current's spin polarisation is 31%, in favour of the minority spin.", "The remaining notes are on the crystal's structure and ground state.", "The crystal's relaxation began in space group Cmcm with 6 atoms in the primitive cell, and didn't keep that symmetry.", "The crystal lies 15 meV per atom above another structure of this formula, one built by analogy in space group Pnma."]}, "run_times": {"this_property": ["r²SCAN single point with band energies, 4 runs (6 atoms, 810 k-points, spin-polarised): from 53 s (bands at 322 k-points) to 2.0 min (bands at 320 k-points) on 16 vCPUs, summing to 5.8 min.", "BoltzTraP2, band interpolation and Boltzmann transport, 2 runs (6 atoms): 6 s (11 bands, 322 irreducible k-points) and 8 s (10 bands, 937 irreducible k-points) on 4 vCPUs (AMD EPYC).", "Together these used 95 vCPU-minutes."]}}